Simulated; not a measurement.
{"formula": "LiInNb3Cl9", "space_group": "P-1", "property": "electric field gradients and quadrupole couplings", "method": {"name": "r²SCAN", "program": "dft", "known_error": "In our tests on 74 crystals, 83 quadrupole couplings of various elements lay typically 10% from the measured ones, and within 25% four times in five, though small ones can be far off."}, "notes": ["The gradients are for atoms at rest. Vzz is the tensor's principal value of largest size. A coupling is the size of eQVzz/h, for the isotope's tabulated quadrupole moment Q (Stone, IAEA, INDC(NDS)-0833, 2021). A site's number counts its element's sites in the structure's order.", "Spin–orbit coupling is left out, which can move the gradients at and beside In. In our tests it moved some heavy elements' by next to nothing, and Bi's in Bi₂Se₃ by over half."], "caution": "Some of these results are doubtful; see the notes after them.", "values": {"sites": {"Li": {"Vzz_1e21_V_per_m2": -0.04, "asymmetry": 0.8, "isotope": "7Li", "quadrupole_coupling_size_MHz": 0.039, "highest_NQR_line_MHz": 0.021}, "In": {"Vzz_1e21_V_per_m2": -2.95, "asymmetry": 0.41, "isotope": "115In", "quadrupole_coupling_size_MHz": 55.1, "highest_NQR_line_MHz": 9.07}, "Nb1": {"Vzz_1e21_V_per_m2": -6.58, "asymmetry": 0.19, "isotope": "93Nb", "quadrupole_coupling_size_MHz": 50.9, "highest_NQR_line_MHz": 8.46}, "Nb2": {"Vzz_1e21_V_per_m2": -6.98, "asymmetry": 0.1, "isotope": "93Nb", "quadrupole_coupling_size_MHz": 54.0, "highest_NQR_line_MHz": 9.0}, "Nb3": {"Vzz_1e21_V_per_m2": -8.4, "asymmetry": 0.1, "isotope": "93Nb", "quadrupole_coupling_size_MHz": 65.0, "highest_NQR_line_MHz": 10.8}, "Cl1": {"Vzz_1e21_V_per_m2": 8.9, "asymmetry": 0.35, "Vzz_axis": "towards a neighbouring Nb", "isotope": "35Cl", "quadrupole_coupling_size_MHz": 17.6, "highest_NQR_line_MHz": 8.96}, "Cl2": {"Vzz_1e21_V_per_m2": -8.08, "asymmetry": 0.73, "Vzz_axis": "at 85° to its shortest bond (to Nb)", "isotope": "35Cl", "quadrupole_coupling_size_MHz": 16.0, "highest_NQR_line_MHz": 8.67}, "Cl3": {"Vzz_1e21_V_per_m2": 7.48, "asymmetry": 0.27, "Vzz_axis": "towards a neighbouring Nb", "isotope": "35Cl", "quadrupole_coupling_size_MHz": 14.8, "highest_NQR_line_MHz": 7.48}, "Cl4": {"Vzz_1e21_V_per_m2": -8.39, "asymmetry": 0.62, "Vzz_axis": "at 86° to its shortest bond (to Nb)", "isotope": "35Cl", "quadrupole_coupling_size_MHz": 16.6, "highest_NQR_line_MHz": 8.8}, "Cl5": {"Vzz_1e21_V_per_m2": -7.87, "asymmetry": 0.73, "Vzz_axis": "at 89° to its shortest bond (to Nb)", "isotope": "35Cl", "quadrupole_coupling_size_MHz": 15.5, "highest_NQR_line_MHz": 8.44}, "Cl6": {"Vzz_1e21_V_per_m2": 9.66, "asymmetry": 0.82, "Vzz_axis": "towards a neighbouring Nb", "isotope": "35Cl", "quadrupole_coupling_size_MHz": 19.1, "highest_NQR_line_MHz": 10.6}, "Cl7": {"Vzz_1e21_V_per_m2": -8.32, "asymmetry": 0.61, "Vzz_axis": "at 86° to its shortest bond (to Nb)", "isotope": "35Cl", "quadrupole_coupling_size_MHz": 16.4, "highest_NQR_line_MHz": 8.72}, "Cl8": {"Vzz_1e21_V_per_m2": -8.66, "asymmetry": 0.58, "Vzz_axis": "at 87° to its shortest bond (to Nb)", "isotope": "35Cl", "quadrupole_coupling_size_MHz": 17.1, "highest_NQR_line_MHz": 9.02}, "Cl9": {"Vzz_1e21_V_per_m2": -8.91, "asymmetry": 0.57, "Vzz_axis": "at 88° to its shortest bond (to Nb)", "isotope": "35Cl", "quadrupole_coupling_size_MHz": 17.6, "highest_NQR_line_MHz": 9.25}}}, "structure": {"cell": {"a": 9.288, "b": 9.338, "c": 9.357, "alpha": 119.19, "beta": 104.94, "gamma": 96.86}, "sites": [["Li", "2i", 0.1154, 0.0471, 0.1886], ["In", "2i", 0.1518, 0.7305, 0.5069], ["Nb", "2i", 0.3577, 0.2986, 0.9801], ["Nb", "2i", 0.3592, 0.4273, 0.752], ["Nb", "2i", 0.3673, 0.6554, 0.1079], ["Cl", "2i", 0.1688, 0.0363, 0.9458], ["Cl", "2i", 0.1662, 0.1733, 0.6809], ["Cl", "2i", 0.1679, 0.3343, 0.4369], ["Cl", "2i", 0.1763, 0.4443, 0.1016], ["Cl", "2i", 0.177, 0.5977, 0.8326], ["Cl", "2i", 0.1982, 0.8463, 0.2484], ["Cl", "2i", 0.488, 0.0792, 0.8495], ["Cl", "2i", 0.4908, 0.2341, 0.5814], ["Cl", "2i", 0.4987, 0.3484, 0.2692]], "relaxed_in": "r²SCAN", "starting_structure": "a calculated one from the Materials Project"}, "ground_state": {"method": "r²SCAN", "program": "dft", "energy_above_hull_meV_per_atom": 0, "magnetic_order": "none"}, "notes_on_the_results": {"notes": ["By Löwdin's projections, Cl1's p orbital along the axis of Vzz holds 1.78 electrons, and the two across it 1.93 each on average; Cl6's p orbital along the axis of Vzz holds 1.76 electrons, and the two across it 1.91 each on average; Cl9's p orbital along the axis of Vzz holds 1.87 electrons, and the two across it 1.72 each on average. These counts move charge from anions to cations, so they compare only between sites with like neighbours, and to about 0.03 electron. In our tests an imbalance of under 0.2 electron followed the gradient poorly.", "Where the asymmetry is near 1, Vzz's sign and axis say little.", "The remaining notes are on the crystal's structure and ground state.", "At its size, the gap in r²SCAN is typically 20 to 40% too narrow, by our tests, and can be under half the real one."]}, "run_times": {"this_property": ["r²SCAN single point with electric field gradients (28 atoms, 4×4×4 k-mesh): 20 s on 16 vCPUs (AMD EPYC).", "r²SCAN single point (28 atoms, 4×4×4 k-mesh): 33 s on 16 vCPUs (AMD EPYC).", "Together these used 14 vCPU-minutes."]}}